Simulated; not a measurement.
{"formula": "TlCuAsBr6", "space_group": "C2", "property": "band gap", "method": {"name": "HSE06, without phonons or spin–orbit coupling", "program": "dft", "known_error": "In our tests on 44 magnetic insulators of 3d metals, HSE06 missed the measured gap, mostly an edge of absorption, by 0.7 eV on average, and was usually too wide."}, "notes": ["Whether the gap is direct is judged in the zone of the magnetic cell, which is twice as large as the crystal's primitive cell and folds its bands.", "Spin–orbit coupling, which is left out, may narrow this gap.", "In our tests on 202 insulators with thallium, it took 0.15 eV off the gap in the median, and up to 1.0.", "HSE06 with spin–orbit coupling isn't set up here for magnets.", "The remaining notes are on the crystal's structure and ground state.", "r²SCAN binds monovalent Cu in halides too weakly against divalent Cu and the metal, by 0.3 to 0.5 eV for each Cu atom in our tests against measurement. So it makes the real CuCl, CuBr and CuI unstable, and halides with less Cu too stable.", "r²SCAN+rVV10 can choose the wrong magnetic order, or give one to a crystal that really has none."], "caution": "The crystal's structure or ground state is in some doubt; see the notes after the results.", "structure": {"cell": {"a": 7.761, "b": 10.921, "c": 6.631, "beta": 103.91}, "sites": [["Tl", "2a", 0, 0, 0], ["Cu", "2b", 0, 0.7519, 0.5], ["As", "2b", 0, 0.3902, 0.5], ["Br", "4c", 0.1164, 0.6059, 0.7647], ["Br", "4c", 0.1549, 0.2493, 0.7669], ["Br", "4c", 0.2123, 0.9094, 0.6527]], "relaxed_in": "r²SCAN+rVV10", "starting_structure": "a calculated one from the Alexandria database"}, "values": {"band_gap_eV": 1.46, "gap_type": "indirect", "least_direct_gap_eV": 1.6, "band_gap_with_spin_orbit_eV": null, "sizes_of_the_largest_moments_within_atomic_spheres_μB": {"Cu": 0.55}}, "ground_state": {"method": "r²SCAN+rVV10", "program": "dft", "energy_above_hull_meV_per_atom": 55, "band_gap_eV": 0.55, "band_gap_with_spin_orbit_eV": 0.48, "magnetic_order": "antiferromagnetic"}, "notes_on_the_results": {"notes": ["The remaining notes are on the crystal's structure and ground state.", "The crystal's relaxation moved far from the starting structure."]}, "run_times": {"this_property": ["HSE06 single point with band energies (18 atoms, 18 k-points, bands at 8 k-points, spin-polarised): 2.6 min on 32 vCPUs (Intel Xeon)."]}}